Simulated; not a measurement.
{"formula": "Ni2RhPt8", "space_group": "P-1", "property": "orbital make-up of the electronic states", "method": {"name": "r²SCAN, with Löwdin's projections of the states", "program": "our DFT code", "known_error": "In our tests on 61 crystals, our DFT code and VASP agreed within 0.05 eV on a centre and 1 point on a share nine times in ten, but another choice of orbitals often changes a share by 10 to 60% of itself, and typically moves a centre by 0.1 eV, or by 0.3 for an early metal's d and 0.7 for a metal's p."}, "notes": ["Our DFT code projects the states on free atoms' orbitals, made orthogonal by Löwdin's method, and our own script averages over energy, so counts and shares are approximate.", "A shell's centre is the mean energy of the middle 80% of its filled states, over all its element's atoms, and its marks are the means around their 10% and 90% points. Its count includes its share of the bonds, so a formally empty shell has one too.", "Energies are from the Fermi level, and states are counted down to −12 eV. A shell may have gaps between its marks, so its centre is a mean and needn't be a level. Weight in a distant band can pull a mark far out, and the centre too.", "Densities of states are of both spins, and are converged to about 5%, except beside narrow peaks and in dips. Those at the Fermi level are averaged over about 0.1 eV, so beside a steep edge they take in its tail.", "The rest of the states lies in shells that aren't named, such as most elements' outer s, or in no orbital, as between the atoms. Most metals' empty p shells aren't projected on, so their neighbours' counts and shares take in part of that weight.", "These states are calculated without spin–orbit coupling, which would split Pt 5d.", "The remaining notes are on the crystal's structure and ground state.", "The magnetic orders were compared without spin–orbit coupling, which is strong on Rh, and can change which is lowest.", "r²SCAN can give a metal moments that are too large, or that the real one lacks, and can choose the wrong order."], "values": {"filled_shells": {"Ni 3d": {"electrons_per_atom": 8.6, "centre_eV": -2.3, "lower_mark_eV": -4.4, "upper_mark_eV": -0.7}, "Rh 4d": {"electrons_per_atom": 8.2, "centre_eV": -2.73, "lower_mark_eV": -5.7, "upper_mark_eV": -0.5}, "Pt 5d": {"electrons_per_atom": 8.9, "centre_eV": -3.56, "lower_mark_eV": -6.2, "upper_mark_eV": -0.8}}, "states_at_the_fermi_level_per_eV_per_atom": 1.1, "mean_states_per_eV_per_atom_in_ranges_from_the_fermi_level": {"−1.5 to 0 eV": 1.34, "−0.3 to 0 eV": 1.2, "0 to 0.3 eV": 0.99, "0 to 1.5 eV": 0.64}, "shares_at_the_fermi_level_percent": {"Pt 5d": 65, "Ni 3d": 16, "Rh 4d": 13, "the rest": 6}, "states_at_the_fermi_level_per_eV_per_atom_of_its_element": {"Ni 3d": 0.98, "Rh 4d": 1.59, "Pt 5d": 0.98}}, "structure": {"cell": {"a": 4.74, "b": 6.121, "c": 6.122, "alpha": 107.25, "beta": 104.58, "gamma": 97.84}, "sites": [["Ni", "2i", 0.0906, 0.8181, 0.3643], ["Rh", "1a", 0, 0, 0], ["Pt", "2i", 0.1792, 0.6311, 0.7223], ["Pt", "2i", 0.2696, 0.4516, 0.0905], ["Pt", "2i", 0.3503, 0.2573, 0.4519], ["Pt", "2i", 0.4563, 0.0899, 0.8146]], "relaxed_in": "r²SCAN", "starting_structure": "a calculated one from the Alexandria database"}, "ground_state": {"method": "r²SCAN", "program": "our DFT code", "energy_above_hull_meV_per_atom": 27, "magnetic_order": "ferromagnetic"}, "notes_on_the_results": {"notes": ["Within 1.5 eV of the Fermi level the density of states, per eV and atom and averaged over about 0.1 eV, is highest (1.54) at the lower end of that range. Within 1.5 eV of the Fermi level it is lowest (0.27) at +1.45 eV."]}, "run_times": {"this_property": ["Our DFT code, r²SCAN single point with density of states (11 atoms, 336 k-points, 2,160-point k-mesh for the density of states, spin-polarised): 10 min on 16 vCPUs (Intel Xeon)."]}}